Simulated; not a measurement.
{"formula": "Pt(NH3)4Cl2", "space_group": "I4/mmm", "property": "relaxed structure and formation energy", "method": {"name": "r²SCAN+rVV10", "program": "dft", "known_error": "On molecular and organic crystals with hydrogen in our tests, none with a Hubbard U, it put 14 formation energies 0.1 eV per atom below their measured enthalpies, and made volumes 5% too small, on average. Its competing phases and elements may have used any of our builds. Put on one zero, their energies agreed within 0.13 meV per atom in nine of ten, but about one magnetic run in fifty ended in another state."}, "notes": ["A learned potential took the relaxation's first steps, and DFT finished it. No distortion of lower symmetry was looked for, except any that an order of spins or orbitals brings, so the crystal may be unstable against one.", "The values with spin–orbit coupling rest on a further run, with no atom moved. All the others leave it out.", "The hull is built from a list of measured and predicted phases of these elements, in the same method. Most of those were relaxed by a learned potential and then loosely by DFT, which in a few left the potential's cell as it was.", "In our tests the cohesive energies of 22 transition metals missed by 0.4 eV per atom on average, and a compound carries its elements' errors in proportion.", "The formation energy leaves out zero-point energy, which matters with so much hydrogen, and in our tests those of compounds rich in N–H bonds lay 0.06 to 0.19 eV per atom below their measured enthalpies.", "The cohesive energy is relative to free atoms, and not to free molecules.", "A label such as H1 counts that element's sites, in the structure's order.", "The formation energy is relative to fcc Pt, N₂ molecules, H₂ molecules and Cl₂ molecules.", "Our list of phases has no other structure of this formula, so none was compared.", "In a crystal of molecules, the gap in r²SCAN+rVV10 was typically 35 to 45% narrower than by G₀W₀ in our tests.", "With spin–orbit coupling a gap in r²SCAN+rVV10 is usually too narrow, so it needn't be nearer the real one than the gap without."], "values": {"formation_energy_eV_per_atom": -0.546, "energy_above_hull_meV_per_atom": 7, "cohesive_energy_eV_per_atom": 3.49, "band_gap_eV": 3.21, "gap_is_direct": true, "least_direct_gap_eV": 3.21, "density_g_per_cm3": 2.64, "volume_Å3_per_atom": 11.06, "magnetic_order": "none", "formation_energy_with_spin_orbit_eV_per_atom": -0.542, "band_gap_with_spin_orbit_eV": 3.02, "least_direct_gap_with_spin_orbit_eV": 3.02, "dimensions_of_bonding": 0, "is_polar": false, "nearest_neighbours_Å": {"N–H": 1.02, "Pt–N": 2.05, "H–Cl": 2.32}, "neighbours": {"Pt": "4 N at 2.05 Å [PtN₄ square]", "N": "3 H at 1.02 Å and 1 Pt at 2.05 Å", "H1": "1 N at 1.02 Å, facing 2 Cl at 2.70 Å (N–H···Cl 121°)", "H2": "1 N at 1.02 Å, facing 1 Cl at 2.32 Å (N–H···Cl 165°)", "Cl": "4 H at 2.32 Å"}, "shortest_distances_of_other_pairs_Å": {"Pt–Pt": 3.38}, "lowest_mixture_of_other_formulas": [{"formula": "NH4Cl", "space_group": "P-43m", "share_of_atoms": 0.474, "formation_energy_eV_per_atom": -0.706, "structure_is_from": "the Materials Project"}, {"formula": "Pt(NH3)4Cl2·4NH3", "space_group": "P2_1/c", "share_of_atoms": 0.461, "formation_energy_eV_per_atom": -0.471, "structure_is_from": "the Materials Project"}, {"formula": "Pt", "share_of_atoms": 0.04}, {"formula": "N2", "space_group": "P4_2/mnm", "share_of_atoms": 0.026, "formation_energy_eV_per_atom": -0.047, "structure_is_from": "the Materials Project"}], "energy_above_that_mixture_meV_per_atom": 7}, "measured": ["Measured on (Pt(NH3)4)Cl2 (phase not stated): formation enthalpy -728 kJ/mol (298.15 K)."], "structure": {"cell": {"a": 10.007, "c": 8.393}, "sites": [["Pt", "4e", 0, 0, 0.2011], ["N", "16n", 0, 0.2048, 0.2069], ["H", "16n", 0, 0.2337, 0.3234], ["H", "32o", 0.0833, 0.2434, 0.1529], ["Cl", "8h", 0.2744, 0.2744, 0]], "relaxed_in": "r²SCAN+rVV10", "before_relaxation": {"source": "a calculated one from the Open Quantum Materials Database", "space_group": "I4/mmm", "cell": {"a": 9.974, "c": 8.343}, "sites": [["Pt", "4e", 0, 0, 0.2106], ["N", "16n", 0, 0.2065, 0.2144], ["H", "16n", 0, 0.2377, 0.3317], ["H", "32o", 0.0845, 0.244, 0.1578], ["Cl", "8h", 0.2692, 0.2692, 0]]}}, "notes_on_the_results": {"notes": ["The strongest bonds, judged by their lengths, form separate PtN₄H₁₂ groups and single Cl atoms, and the shortest contact between those is H–Cl at 2.32 Å. Between atoms other than H it is N–Cl at 3.32 Å.", "The relaxed crystal is itself among the listed phases, one from OQMD.", "No moments survive from a start with parallel spins.", "The band gap is direct, at Γ."]}, "run_times": {"relaxation_and_ground_state": ["The learned potential PET-MAD, first guess at the structure, which DFT may not use (38 atoms): 21 s on 4 vCPUs (AMD EPYC).", "r²SCAN+rVV10 single point (38 atoms, 3×3×3 k-mesh, spin-polarised): 7 s on 16 vCPUs (Intel Xeon).", "r²SCAN+rVV10 single point (38 atoms, 3×3×3 k-mesh): 15 s on 4 vCPUs (Intel Xeon).", "r²SCAN+rVV10 relaxation, 2 runs (38 atoms): 8 s (5×5×5 k-mesh, 2 steps) and 9 s (3×3×3 k-mesh, 10 steps) on 16 vCPUs (Intel Xeon).", "r²SCAN+rVV10 single point with band energies, 2 runs (38 atoms, 3×3×3 k-mesh): 7 s (bands at 38 k-points) and 7 s (bands at 8 k-points) on 16 vCPUs (Intel Xeon).", "r²SCAN+rVV10+SOC single point with band energies, 2 runs (38 atoms, 3×3×3 k-mesh): 17 s (bands at 8 k-points) and 20 s (with a search for the band edges over many further k-points) on 16 vCPUs (Intel Xeon).", "Together these used 22 vCPU-minutes."]}}